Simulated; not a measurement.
{"formula": "BaSc2O4", "space_group": "Cmcm", "property": "orbital make-up of the electronic states", "method": {"name": "r²SCAN, with Löwdin's projections of the states", "program": "our DFT code", "known_error": "In our tests on 61 crystals, our DFT code and VASP agreed within 0.05 eV on a centre and 1 point on a share nine times in ten, but another choice of orbitals often changes a share by 10 to 60% of itself, and typically moves a centre by 0.1 eV, or by 0.3 for an early metal's d and 0.7 for a metal's p."}, "notes": ["Our DFT code projects the states on free atoms' orbitals, made orthogonal by Löwdin's method, and our own script averages over energy, so counts and shares are approximate.", "A shell's centre is the mean energy of the middle 80% of its filled states, over all its element's atoms, and its marks are the means around their 10% and 90% points. Its count includes its share of the bonds, so a formally empty shell has one too.", "What a shell has below the lowest energy that is counted, as in the 2s bands of N, O and F, is left out, so its count can be short.", "Energies are from the valence-band top, and states are counted down to −12 eV, or −17 for Ba 5p. A shell may have gaps between its marks, so its centre is a mean and needn't be a level. Weight in a distant band can pull a mark far out, and the centre too.", "The shares of the highest filled and the lowest empty state are means over any states that are degenerate with them. Those within 0.3 eV can differ, since a flatter band nearby can outweigh that state.", "The rest of the states lies in shells that aren't named, such as most elements' outer s, or in no orbital, as between the atoms. Most metals' empty p shells aren't projected on, so their neighbours' counts and shares take in part of that weight.", "The empty d shell of Ba is projected on for the shares, and not for the counts.", "The d shells of Ba and Sc are wide enough to take in part of the neighbours' states, so their weight in the filled states can be too high.", "These states are calculated without spin–orbit coupling, which would split Ba 5p.", "The remaining notes are on the crystal's structure and ground state.", "The gap in r²SCAN is typically 20 to 30% too narrow, by our tests."], "caution": "The crystal's structure or ground state is in some doubt; see the notes after the results.", "values": {"filled_shells": {"Ba 5p": {"electrons_per_atom": 5.9, "centre_eV": -10.33, "lower_mark_eV": -11.3, "upper_mark_eV": -8.2}, "Sc 3d": {"electrons_per_atom": 1.2, "centre_eV": -2.2, "lower_mark_eV": -3.2, "upper_mark_eV": -0.9}, "O 2p": {"electrons_per_atom": 5.1, "centre_eV": -1.71, "lower_mark_eV": -3.0, "upper_mark_eV": -0.4}}, "shares_within_0.3_eV_of_the_valence_band_top_percent": {"O 2p": 92, "Sc 3d": 3, "Ba 5d": 2, "the rest": 3}, "shares_within_0.3_eV_of_the_conduction_band_bottom_percent": {"Sc 3d": 64, "Ba 5d": 27, "O 2p": 4, "the rest": 5}, "shares_of_the_highest_filled_state_percent": {"O 2p": 91, "Sc 3d": 3, "Ba 5d": 1, "the rest": 4}, "shares_of_the_lowest_empty_state_percent": {"Sc 3d": 63, "Ba 5d": 31, "O 2p": 2, "the rest": 4}}, "structure": {"cell": {"a": 3.25, "b": 10.64, "c": 10.92}, "sites": [["Ba", "4c", 0, 0.1104, 0.25], ["Sc", "8f", 0, 0.3629, 0.0691], ["O", "4a", 0, 0, 0], ["O", "4c", 0, 0.419, 0.25], ["O", "8f", 0, 0.2593, 0.5976]], "relaxed_in": "r²SCAN", "starting_structure": "a calculated one from the Alexandria database"}, "ground_state": {"method": "r²SCAN", "program": "our DFT code", "energy_above_hull_meV_per_atom": 88, "magnetic_order": "none"}, "notes_on_the_results": {"notes": ["The highest energy at which Ba 5p holds most of the states is −9.17 eV, and the next band begins 5.50 eV above that.", "The remaining notes are on the crystal's structure and ground state.", "The crystal lies 88 meV per atom above another structure of this formula, a measured one (COD 1001251) in space group C2/c."]}, "run_times": {"this_property": ["Our DFT code, r²SCAN single point with density of states, 2 runs (14 atoms, 192 k-points, 1,620-point k-mesh for the density of states): 20 to 23 s each on 16 vCPUs (AMD EPYC).", "Of these, the runs added for the analysis of the shells (methods run: r²SCAN) used 5.3 vCPU-minutes.", "Of these, the runs added for the analysis of the band edges (methods run: r²SCAN) used 6.1 vCPU-minutes.", "A calculation may also rest on runs that weren't added for it."]}}